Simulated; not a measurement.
{"formula": "ScZrRu2", "space_group": "Fm-3m", "property": "Bader charges", "method": {"name": "r²SCAN, with Bader's analysis of the density", "program": "our DFT code", "known_error": "In our tests on over 100 crystals, our DFT code's and VASP's mean charges of an element differed by 0.01 e in the median, and by about 0.3 e at most, in perchlorates, where our DFT code's match a calculation with all the electrons."}, "notes": ["A Bader charge is not an oxidation state: in a salt it's usually smaller, and in an alloy it also counts how the atoms share the space.", "Our own script averages the atoms' charges, and gives any maximum of the density on a bond between two like atoms of a non-metal or metalloid to those atoms.", "Electrons between the atoms, as in an electride, count as an atom's unless the density has a maximum there."], "values": {"mean_charges_e": {"Sc": 1.52, "Zr": 1.5, "Ru": -1.51}, "mean_basin_volumes_Å3": {"Sc": 9.9, "Zr": 13.2, "Ru": 22.0}}, "structure": {"cell": {"a": 6.447}, "sites": [["Sc", "4a", 0, 0, 0], ["Zr", "4b", 0.5, 0.5, 0.5], ["Ru", "8c", 0.25, 0.25, 0.25]], "relaxed_in": "r²SCAN", "starting_structure": "a calculated one from the Materials Project"}, "ground_state": {"method": "r²SCAN", "program": "our DFT code", "energy_above_hull_meV_per_atom": 0, "magnetic_order": "none"}, "run_times": {"this_property": ["Our DFT code, r²SCAN single point with Bader charges (4 atoms, 15×15×15 k-mesh): 9 s on 4 vCPUs (AMD EPYC)."]}}